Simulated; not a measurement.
{"formula": "YAl3N4", "space_group": "Cm", "property": "large polarons", "method": {"name": "r²SCAN, by Fröhlich's model and Feynman's solution of it, from the band masses, the Born charges and the vibrations at Γ", "program": "dft", "known_error": "In our tests on six simple semiconductors and halides, the electrons' coupling lay within 20% of the value that follows from measurements in five (listed by Devreese, arXiv:cond-mat/0004497) and was half of it in CuCl (whose measured phonon we took from memory), and holes, edges of d or f bands and compounds of Pb, Bi or Po weren't tested."}, "notes": ["Masses are in electron masses, at the polar phonons' energy from each band edge, and α is the Fröhlich coupling. The model leaves out short-range forces, which can trap a carrier whatever its α.", "Here k is in the reciprocal vectors of the cell that is given.", "The remaining notes are on the crystal's structure and ground state.", "The gap in r²SCAN is typically 20 to 30% too narrow, by our tests."], "values": {"electron_frohlich_coupling": 0.675, "electron_polaron_binding_meV": 63, "electron_polaron_mass_m_e": 0.34, "hole_frohlich_coupling": 2.62, "hole_polaron_binding_meV": 253, "hole_polaron_mass_m_e": 7.3, "mean_longitudinal_polar_phonon_meV": 93}, "structure": {"cell": {"a": 11.845, "b": 3.27, "c": 5.734, "beta": 118.32}, "sites": [["Y", "2a", 0, 0, 0], ["Al", "2a", 0.236, 0, 0.8851], ["Al", "2a", 0.4981, 0, 0.4855], ["Al", "2a", 0.7509, 0, 0.4139], ["N", "2a", 0.0531, 0, 0.6809], ["N", "2a", 0.3038, 0, 0.2897], ["N", "2a", 0.5733, 0, 0.2668], ["N", "2a", 0.7878, 0, 0.784]], "relaxed_in": "r²SCAN", "starting_structure": "an ordered model of a disordered alloy, made by putting other elements into a structure from the Materials Project or the Crystallography Open Database and relaxing it with the learned potential PET-OMat"}, "ground_state": {"method": "r²SCAN", "program": "dft", "energy_above_hull_meV_per_atom": 276, "magnetic_order": "none"}, "notes_on_the_results": {"notes": ["ε∞ is 5.02 and ε₀ is 10.3, and 1/ε∞ − 1/ε₀, as a mean over directions, is 0.102. The longitudinal polar modes that screen most lie between 75 and 103 meV.", "Electrons, at Γ: the conductivity mass is 0.30, and α uses ⟨√m⟩² = 0.29. Summed over the polar modes, α is 0.67, and with a mean phonon of 93 meV the length √(ħ/2mω) is 11.8 Å. The polaron is bound by 63.4 meV, and its mass is 0.34.", "Holes, at the zone-boundary point k = (0.5, 0.5, −0.5): the conductivity mass is 3.2, and α uses ⟨√m⟩² = 4.3. Summed over the polar modes, α is 2.62, and with a mean phonon of 93 meV the length √(ħ/2mω) is 3.1 Å. The polaron is bound by 253 meV, and its mass is 7.3. With the band's anisotropy, the coupling adds to the polaron's mass, to first order, as α = 3.79 would in a round band. By direction and band, the masses run from about 1.3 to 78 or more, so one mass stands for them only roughly. So heavy a carrier, with so short a length, may really be a small polaron, which this model doesn't describe.", "Each band within 0.12 eV of an edge is calculated out to 0.4 Å⁻¹ from it, and interpolated smoothly between the calculated directions. The conductivity mass is from the carriers' mean squared speed in those bands, by Boltzmann's weights. Their kT is set to two fifths of the phonons' energy, so that a parabolic band's current would be carried at that energy.", "For the coupling and the range of masses, a band is taken as a parabola in each direction, which understates α and the polaron's mass where it flattens further out. Where it doesn't reach the phonons' energy, the parabola is fitted where it comes nearest to that, and is rough. In the coupling, a split-off band counts by its Boltzmann factor at 300 K, or is left out if it's over 0.04 eV away and flat in some direction. A polaron's mass is the conductivity mass times the factor that Feynman's whole solution gives for the ellipsoid that best fits its band."]}, "run_times": {"this_property": ["r²SCAN DFPT Γ-point phonons, permittivity and Born charges with their ground state (8 atoms, 96 k-points, further k-points of its own for the field's response): 10 s on 16 vCPUs (AMD EPYC).", "r²SCAN single point with band energies, 4 runs (8 atoms, 96 k-points): from 7 s (bands at 15 k-points) to 14 s (bands at 190 k-points) on 4 vCPUs, summing to 46 s.", "Together these used 5.7 vCPU-minutes."]}}